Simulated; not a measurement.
{"formula": "Mn5Se8", "space_group": "P-3m1", "property": "magnetic moments under pressure", "method": {"name": "r²SCAN, from cells of slightly less and more volume with the shape and atoms relaxed, at 0 K", "program": "dft", "known_error": "In our tests of r²SCAN on three strongly magnetic metals, the net moment's fall with pressure was within 12% of the measured one in two of them, but three times too small in YFe₂, and in 29 crystals whose d ln m/d ln V was 1 or more, another meta-GGA found no magnetic order in half, and typically differed by a factor of two in the rest."}, "notes": ["r²SCAN can give V, Cr or Mn moments that are too large, or that the real metal lacks, and may then make it far too soft. In one test, on ten metals in which a third or more of the atoms were of those elements and had at least 1 μB, three bulk moduli were 24 to 43% below the measured ones, and the rest within 18%.", "The remaining notes are on the crystal's structure and ground state.", "Without a U, r²SCAN can turn an insulating sulfide or selenide with moments into a metal, as r²SCAN did GaV₄S₈ in our tests, though most such metals had no gap in HSE06 either.", "r²SCAN can give a metal moments that are too large, or that the real one lacks, and can choose the wrong order.", "r²SCAN's large moments on Mn made several metals' volumes over 5% too large in our tests."], "caution": "The crystal's structure or ground state is in some doubt; see the notes after the results.", "values": {"log_moment_slope_with_log_volume": 0.32, "hydrostatic_bulk_modulus_GPa": 36.3}, "structure": {"cell": {"a": 7.319, "c": 6.078}, "sites": [["Mn", "1a", 0, 0, 0], ["Mn", "1b", 0, 0, 0.5], ["Mn", "3e", 0.5, 0, 0], ["Se", "2d", "1/3", "2/3", 0.2194], ["Se", "6i", 0.1648, 0.8352, 0.7591]], "relaxed_in": "r²SCAN", "starting_structure": "a calculated one, made by putting other elements into a structure from the Materials Project or the Crystallography Open Database and relaxing it with the learned potential PET-OMat"}, "ground_state": {"method": "r²SCAN", "program": "dft", "energy_above_hull_meV_per_atom": 25, "magnetic_order": "ferromagnetic"}, "notes_on_the_results": {"notes": ["With 2% less and more volume (steps of 0.02 in ln V), and the shape and atoms relaxed, in the same magnetic order, the pressure changes by +0.77 and −0.69 GPa, which is a bulk modulus of 36.3 GPa. Each 1% of volume changes a by 0.21% and c by 0.59%.", "The integral of the spin density's size, which is 1.67 μB per atom, changes by −0.65% when squeezed and by +0.62% when stretched, so d ln m/d ln V is 0.32. The net moment changes by −0.004 and +0.001 μB per formula unit.", "The remaining notes are on the crystal's structure and ground state.", "Another structure of this formula, one built by analogy with a form of V₅Se₈, in space group C2/m, lies 7 meV per atom below the crystal.", "The Mn ions lie on a symmetry axis and, by a rough count from the net moment, may have their d level partly filled, and no run started from a Jahn–Teller distortion that alternates from ion to ion. So r²SCAN could have missed a gap that needs such a distortion, or an order of the orbitals or charges."]}, "run_times": {"this_property": ["r²SCAN relaxation in a fixed cell, 5 runs (13 atoms, 384 k-points, spin-polarised): from 20 s (1 step) to 1.7 min (4 steps) on 16 vCPUs, summing to 4.5 min."]}}